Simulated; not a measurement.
{"formula": "YCuSe2", "space_group": "P2/m", "property": "point defect", "of": {"defect": "interstitial Y"}, "method": {"name": "r²SCAN supercell at one k-point, searched from several starting structures in PBEsol, corrected for its size, and set against HSE06's band edges", "program": "VASP 6.6.1, with our DFT code for the band edges and the permittivity, and pydefect 0.10.1 for the correction"}, "notes": ["Charges from +3 to +1 were calculated, in a supercell of 48 atoms whose images lie 9.5 Å apart. There, at one mean-value k-point, away from Γ, VASP relaxed eleven defect structures with PBEsol, and then, with r²SCAN, the best at each charge that the defect held. A relaxation stops, often at its first step in the second functional, once it is predicted to gain under 4 meV more in the first or 8 meV in the second, and that gain is counted. One that runs out of steps may have up to 50 meV left. The size correction (after Kumagai and Oba) uses a static permittivity of 11.6 to 17.1 by axis.", "The remaining notes are on the crystal's structure and ground state.", "r²SCAN puts Cu's and Ag's filled d levels too high, so such a compound's gap is typically 0.6 to 1.1 eV too narrow, and can close."], "caution": "Some of these results are doubtful; see the notes after them.", "structure": {"cell": {"a": 6.448, "b": 4.07, "c": 7.048, "beta": 91.22}, "sites": [["Y", "1a", 0, 0, 0], ["Y", "1f", 0, 0.5, 0.5], ["Cu", "2m", 0.3663, 0, 0.3397], ["Se", "2m", 0.2532, 0, 0.6718], ["Se", "2n", 0.2557, 0.5, 0.1711]], "relaxed_in": "r²SCAN", "starting_structure": "a calculated one from the Alexandria database"}, "values": {"host_band_gap_eV": 1.61, "stable_charges": null, "transition_levels": [{"charges": "+3/+2", "above_valence_band_eV": null, "below_conduction_band_eV": null}, {"charges": "+2/+1", "above_valence_band_eV": null, "below_conduction_band_eV": null}, {"charges": "+1/0", "above_valence_band_eV": 1.58, "below_conduction_band_eV": 0.02, "kind": "shallow donor"}], "formation_energy_with_fermi_level_at_valence_band_top_eV": {"+3": 0.69, "+2": null, "+1": 3.16, "0": 4.74}, "formation_energy_with_fermi_level_in_mid_gap_eV": null, "growth_for_these_energies": {"favours_the_defect": "most", "chemical_potentials_from_elements_at_0_K_eV": {"Y": -4.78}, "in_equilibrium_with": ["the phases into which the crystal would decompose, in its place", "elemental Cu", "solid Cu₃Se₂ from the Materials Project", "solid Y₂Se₃ from the Materials Project"]}, "unpaired_electrons": {"+3": 0, "+2": 1, "+1": 0}}, "ground_state": {"method": "r²SCAN", "program": "our DFT code", "energy_above_hull_meV_per_atom": 7, "magnetic_order": "none"}, "notes_on_the_results": {"notes": ["Aligned by the mean electrostatic potential, HSE06's valence-band top lies 0.48 eV below r²SCAN's, and its conduction-band bottom 0.07 eV above r²SCAN's, whose gap is 1.05 eV with the supercell's settings. Unless it is said below, a deep level stays put while those edges move, so its depth changes by that edge's shift.", "The charges' crossing (+3/+1) lies 1.23 eV above the valence-band top. The level (+1/0) is shallow: no supercell had that charge, and a hydrogen-like model with a calculated band mass of 0.39 free-electron masses binds it by roughly 0.024 eV.", "At a charge of +3, it has 6 Se at 2.74 to 2.95 Å and 2 Cu at 2.89 to 3.24 Å, and one Cu atom has moved 1.8 Å off its site. At a charge of +1, it has 6 Se at 2.80 to 2.92 Å, 2 Cu at 2.87 to 3.09 Å and 2 Y at 3.32 to 3.41 Å, and one Cu atom has moved 1.3 Å off its site. At a charge of +2 the defect has the localised electron. It is shared by two Y, which close from 3.54 to 3.41 Å and hold 32% and 16% of its orbital.", "These energies put the crystal 7 meV per atom above its competing phases of other formulas, which is within the functional's error, so it is taken as level with them, which narrows the chemical potentials' range or fixes them. From its element at 0 K, whatever else that would form, it costs 4.78 eV less.", "The following capture's numbers are only for information, and aren't settled, since the energy of one of its two charges isn't. At a charge of +2 the defect can capture a hole from the valence-band top, which frees 0.92 eV. The atoms then move, by 2.4 amu^½ Å in mass-weighted distance, and give 0.21 eV to phonons, so the emission peaks at 0.71 eV. Of that relaxation, 0.10 eV is the correction for the cell's size, mostly for the ions' polarisation beyond it. The motion and its forces are only those within the cell. By the forces that set off that motion, the phonons' mean energy is 21 meV, and so the Huang–Rhys factor is 10. That makes the band 0.16 eV wide at half its height in the cold, and 0.25 eV at 300 K. The two states' parabolas cross 0.58 eV up, which is the classical barrier to capture without light. Any error in HSE06's gap passes into these energies.", "No run was made at a charge of 0, so a deeper state there isn't ruled out. No run was made at a negative charge, since the search stops where PBEsol shows no level of the defect's own for more electrons, so such a state isn't ruled out.", "At a charge of +2 the electron is loosely trapped. In our tests such ones came out up to 1.1 eV deeper than in HSE06, so that charge's energy and levels aren't settled. That charge may be the lowest in mid-gap, so the energy there isn't settled.", "These numbers aren't settled, and are only for information. The charges that came out stable are +3, +2, +1 and 0. With the Fermi level at the valence-band top, the formation energy came out at 1.61 eV at a charge of +2. A localised carrier's energy is from an orbital of the distorted cell without it, and moves with its band edge from r²SCAN to HSE06. Counted from the valence-band top, the runs put the level (+3/+2) at 0.92 eV and the level (+2/+1) at 1.54 eV. In mid-gap the formation energy came out at 3.11 eV.", "The size correction reaches 1.6 eV, so the energy at a charge of +3 is less sure. Only its likeliest places were calculated, so a lower one may have been missed. Only the nearest neighbours are listed, so longer bonds may be left out. Where Y has a partly filled d shell, its levels are less sure, since r²SCAN misplaces such a shell.", "Another form of this crystal is 4 meV per atom lower, so this one may be unstable to a distortion that this supercell can't hold."], "on_the_method": {"known_error": "This sort of defect wasn't checked systematically, but donors' levels deeper than 0.1 eV were 0.4 eV from measured ones on average, and anion vacancies' 0.6 eV; formation energies were 0.5 eV off for Schottky and Frenkel pairs, nearly all in halides, and a like calculation of neutral oxygen vacancies was 0.8 eV off."}}, "run_times": {"this_property": ["Our DFT code, r²SCAN single point (8 atoms, 48 k-points): 9 s on 4 vCPUs (Intel Xeon).", "Our DFT code, HSE06 single point with band energies (8 atoms, 105 k-points, bands at 3 k-points): 3.4 min on 16 vCPUs (Intel Xeon).", "Our DFT code, r²SCAN single point with band energies (8 atoms, 96 k-points, bands at 4 k-points): 24 s on 4 vCPUs (Intel Xeon).", "Our DFT code, r²SCAN DFPT Γ-point phonons, permittivity and Born charges with their ground state (8 atoms, 128 k-points, 432-point k-mesh for the density and further k-points of its own for the field's response): 4.1 min on 16 vCPUs (Intel Xeon).", "pydefect, finite-size charge corrections, 19 runs: 2 to 6 s each on 4 vCPUs (AMD EPYC), summing to 56 s.", "Its runs, timed or not, include those on the perfect crystal, and any on an element, but not those behind its hull of competing phases."]}}